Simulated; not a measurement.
{"formula": "Mg31NiO32", "space_group": "Pm-3m", "property": "infrared spectrum", "method": {"name": "r²SCAN+U (U = 2.4 eV on Ni), from the harmonic vibrations at Γ and the Born charges, with those charges from Berry phases, and with the electronic permittivity in HSE06", "program": "dft", "known_error": "In our tests of r²SCAN on 200 measured infrared and Raman lines of 41 crystals, half of the frequencies were within 1.6% and nine in ten within 7%, soft ones worst, but no intensity was compared with a measurement; none of those tests was on a magnet."}, "notes": ["Only a few kinds of bond are examined in naming a mode's motion, so it may also stretch others.", "The lines are at their harmonic, transverse frequencies. Stability away from Γ wasn't calculated. Intensities are areas, averaged over directions and for a mole of the formula as it's written. A relative one has the largest as 100, and is null where symmetry forbids the line. Only the main shares of the kinetic energy are given.", "The remaining notes are on the crystal's structure and ground state.", "In our tests on oxides of divalent Mn or Ni, the gap in r²SCAN with a U was mostly too narrow, by up to 1.8 eV.", "r²SCAN+U can choose the wrong magnetic order, or give one to a crystal that really has none."], "caution": "Some of these results are doubtful; see the notes after them.", "values": {"infrared_active_lines": 20, "strongest_line_cm-1": 400, "its_intensity_km_per_mol": 35855, "total_intensity_km_per_mol": 37920, "highest_polar_longitudinal_frequency_cm-1": 718, "lines": [{"frequency_cm-1": 196, "symmetry": "T1u", "relative_intensity": 0, "raman_active": false, "kinetic_energy": "Ni 59%, Mg 26%"}, {"frequency_cm-1": 218, "symmetry": "T2g", "relative_intensity": null, "raman_active": true, "kinetic_energy": "Mg 72%, O 28%"}, {"frequency_cm-1": 221, "symmetry": "T2u", "relative_intensity": null, "raman_active": false, "kinetic_energy": "Mg 73%, O 27%"}, {"frequency_cm-1": 222, "symmetry": "T1g", "relative_intensity": null, "raman_active": false, "kinetic_energy": "Mg 72%, O 28%"}, {"frequency_cm-1": 247, "symmetry": "T1u", "relative_intensity": 0, "raman_active": false, "kinetic_energy": "Mg 64%, Ni 21%"}, {"frequency_cm-1": 267, "symmetry": "Eg", "relative_intensity": null, "raman_active": true, "kinetic_energy": "Mg 94%"}, {"frequency_cm-1": 267, "symmetry": "T2u", "relative_intensity": null, "raman_active": false, "kinetic_energy": "Mg 93%"}, {"frequency_cm-1": 268, "symmetry": "T1g", "relative_intensity": null, "raman_active": false, "kinetic_energy": "Mg 93%"}, {"frequency_cm-1": 269, "symmetry": "A2g", "relative_intensity": null, "raman_active": false, "kinetic_energy": "Mg 92%"}, {"frequency_cm-1": 274, "symmetry": "T1u", "relative_intensity": 0, "raman_active": false, "kinetic_energy": "Mg 94%"}, {"frequency_cm-1": 278, "symmetry": "T2u", "relative_intensity": null, "raman_active": false, "kinetic_energy": "Mg 100%"}, {"frequency_cm-1": 279, "symmetry": "Eu", "relative_intensity": null, "raman_active": false, "kinetic_energy": "Mg 100%"}, {"frequency_cm-1": 288, "symmetry": "T1u", "relative_intensity": 0, "raman_active": false, "kinetic_energy": "Mg 87%"}, {"frequency_cm-1": 294, "symmetry": "T2u", "relative_intensity": null, "raman_active": false, "kinetic_energy": "Mg 85%, O 15%"}, {"frequency_cm-1": 310, "symmetry": "T1u", "relative_intensity": 0, "raman_active": false, "kinetic_energy": "Mg 84%"}, {"frequency_cm-1": 321, "symmetry": "T2g", "relative_intensity": null, "raman_active": true, "kinetic_energy": "Mg 89%"}, {"frequency_cm-1": 325, "symmetry": "Eu", "relative_intensity": null, "raman_active": false, "kinetic_energy": "Mg 90%"}, {"frequency_cm-1": 326, "symmetry": "T1g", "relative_intensity": null, "raman_active": false, "kinetic_energy": "Mg 89%"}, {"frequency_cm-1": 327, "symmetry": "A2u", "relative_intensity": null, "raman_active": false, "kinetic_energy": "Mg 90%"}, {"frequency_cm-1": 328, "symmetry": "T1u", "relative_intensity": 0, "raman_active": false, "kinetic_energy": "Mg 73%, O 27%"}, {"frequency_cm-1": 328, "symmetry": "Eg", "relative_intensity": null, "raman_active": true, "kinetic_energy": "Mg 70%, O 30%"}, {"frequency_cm-1": 329, "symmetry": "A1g", "relative_intensity": null, "raman_active": true, "kinetic_energy": "Mg 71%, O 29%"}, {"frequency_cm-1": 344, "symmetry": "T1u", "relative_intensity": 0, "raman_active": false, "kinetic_energy": "Mg 94%"}, {"frequency_cm-1": 347, "symmetry": "Eg", "relative_intensity": null, "raman_active": true, "kinetic_energy": "Mg 98%"}, {"frequency_cm-1": 350, "symmetry": "A2g", "relative_intensity": null, "raman_active": false, "kinetic_energy": "Mg 100%"}, {"frequency_cm-1": 366, "symmetry": "T2g", "relative_intensity": null, "raman_active": true, "kinetic_energy": "O 98%", "motion": "stretches Mg–O"}, {"frequency_cm-1": 367, "symmetry": "T1u", "relative_intensity": 0, "raman_active": false, "kinetic_energy": "Mg 81%, O 17%"}, {"frequency_cm-1": 367, "symmetry": "T1g", "relative_intensity": null, "raman_active": false, "kinetic_energy": "O 98%", "motion": "stretches Mg–O"}, {"frequency_cm-1": 368, "symmetry": "Eg", "relative_intensity": null, "raman_active": true, "kinetic_energy": "O 99%"}, {"frequency_cm-1": 375, "symmetry": "T2u", "relative_intensity": null, "raman_active": false, "kinetic_energy": "O 69%, Mg 31%"}, {"frequency_cm-1": 376, "symmetry": "T1g", "relative_intensity": null, "raman_active": false, "kinetic_energy": "O 80%, Mg 20%"}, {"frequency_cm-1": 377, "symmetry": "A2g", "relative_intensity": null, "raman_active": false, "kinetic_energy": "O 92%"}, {"frequency_cm-1": 378, "symmetry": "Eg", "relative_intensity": null, "raman_active": true, "kinetic_energy": "O 92%"}, {"frequency_cm-1": 378, "symmetry": "T1u", "relative_intensity": 0, "raman_active": false, "kinetic_energy": "O 77%, Mg 23%"}, {"frequency_cm-1": 380, "symmetry": "T2g", "relative_intensity": null, "raman_active": true, "kinetic_energy": "Mg 97%"}, {"frequency_cm-1": 380, "symmetry": "T2u", "relative_intensity": null, "raman_active": false, "kinetic_energy": "Mg 75%, O 25%"}, {"frequency_cm-1": 382, "symmetry": "T1g", "relative_intensity": null, "raman_active": false, "kinetic_energy": "Mg 85%, O 15%"}, {"frequency_cm-1": 400, "symmetry": "T1u", "relative_intensity": 100, "raman_active": false, "kinetic_energy": "O 59%, Mg 41%", "motion": "stretches Mg–O"}, {"frequency_cm-1": 409, "symmetry": "T1u", "relative_intensity": 4, "raman_active": false, "kinetic_energy": "Mg 74%, O 25%"}, {"frequency_cm-1": 416, "symmetry": "Eg", "relative_intensity": null, "raman_active": true, "kinetic_energy": "Mg 73%, O 27%"}, {"frequency_cm-1": 416, "symmetry": "T2u", "relative_intensity": null, "raman_active": false, "kinetic_energy": "Mg 72%, O 28%"}, {"frequency_cm-1": 417, "symmetry": "T2g", "relative_intensity": null, "raman_active": true, "kinetic_energy": "Mg 72%, O 28%"}, {"frequency_cm-1": 421, "symmetry": "A1g", "relative_intensity": null, "raman_active": true, "kinetic_energy": "Mg 74%, O 26%"}, {"frequency_cm-1": 423, "symmetry": "T2g", "relative_intensity": null, "raman_active": true, "kinetic_energy": "O 72%, Mg 28%", "motion": "stretches Mg–O"}, {"frequency_cm-1": 424, "symmetry": "T1u", "relative_intensity": 0, "raman_active": false, "kinetic_energy": "O 60%, Mg 39%", "motion": "stretches Mg–O"}, {"frequency_cm-1": 424, "symmetry": "T1g", "relative_intensity": null, "raman_active": false, "kinetic_energy": "O 72%, Mg 28%", "motion": "stretches Mg–O"}, {"frequency_cm-1": 424, "symmetry": "T2u", "relative_intensity": null, "raman_active": false, "kinetic_energy": "O 72%, Mg 28%", "motion": "stretches Mg–O"}, {"frequency_cm-1": 426, "symmetry": "T1u", "relative_intensity": 0, "raman_active": false, "kinetic_energy": "Mg 86%"}, {"frequency_cm-1": 447, "symmetry": "T2u", "relative_intensity": null, "raman_active": false, "kinetic_energy": "O 96%", "motion": "stretches Mg–O"}, {"frequency_cm-1": 450, "symmetry": "Eg", "relative_intensity": null, "raman_active": true, "kinetic_energy": "O 100%"}, {"frequency_cm-1": 450, "symmetry": "T1u", "relative_intensity": 0, "raman_active": false, "kinetic_energy": "O 85%", "motion": "stretches Mg–O"}, {"frequency_cm-1": 452, "symmetry": "A1g", "relative_intensity": null, "raman_active": true, "kinetic_energy": "O 99%"}, {"frequency_cm-1": 453, "symmetry": "T2u", "relative_intensity": null, "raman_active": false, "kinetic_energy": "O 88%", "motion": "stretches Mg–O"}, {"frequency_cm-1": 461, "symmetry": "T1u", "relative_intensity": 0, "raman_active": false, "kinetic_energy": "O 90%", "motion": "stretches Mg–O"}, {"frequency_cm-1": 462, "symmetry": "T2g", "relative_intensity": null, "raman_active": true, "kinetic_energy": "O 89%", "motion": "stretches Mg–O"}, {"frequency_cm-1": 463, "symmetry": "T1g", "relative_intensity": null, "raman_active": false, "kinetic_energy": "O 90%", "motion": "stretches Mg–O"}, {"frequency_cm-1": 463, "symmetry": "A2u", "relative_intensity": null, "raman_active": false, "kinetic_energy": "O 90%", "motion": "stretches Mg–O"}, {"frequency_cm-1": 464, "symmetry": "Eu", "relative_intensity": null, "raman_active": false, "kinetic_energy": "O 90%", "motion": "stretches Mg–O"}, {"frequency_cm-1": 500, "symmetry": "T1u", "relative_intensity": 0, "raman_active": false, "kinetic_energy": "O 97%", "motion": "stretches Mg–O"}, {"frequency_cm-1": 505, "symmetry": "T2g", "relative_intensity": null, "raman_active": true, "kinetic_energy": "O 99%", "motion": "stretches Mg–O"}, {"frequency_cm-1": 506, "symmetry": "T2u", "relative_intensity": null, "raman_active": false, "kinetic_energy": "O 99%", "motion": "stretches Mg–O"}, {"frequency_cm-1": 506, "symmetry": "T1g", "relative_intensity": null, "raman_active": false, "kinetic_energy": "O 99%", "motion": "stretches Mg–O"}, {"frequency_cm-1": 541, "symmetry": "T1u", "relative_intensity": 0, "raman_active": false, "kinetic_energy": "Mg 88%"}, {"frequency_cm-1": 552, "symmetry": "A2u", "relative_intensity": null, "raman_active": false, "kinetic_energy": "Mg 100%"}, {"frequency_cm-1": 557, "symmetry": "T1u", "relative_intensity": 0, "raman_active": false, "kinetic_energy": "O 94%"}, {"frequency_cm-1": 579, "symmetry": "T2g", "relative_intensity": null, "raman_active": true, "kinetic_energy": "O 99%", "motion": "stretches Mg–O"}, {"frequency_cm-1": 583, "symmetry": "A1g", "relative_intensity": null, "raman_active": true, "kinetic_energy": "O 99%"}, {"frequency_cm-1": 589, "symmetry": "T1u", "relative_intensity": 0, "raman_active": false, "kinetic_energy": "O 74%, Mg 25%"}, {"frequency_cm-1": 595, "symmetry": "T2g", "relative_intensity": null, "raman_active": true, "kinetic_energy": "O 73%, Mg 27%"}, {"frequency_cm-1": 596, "symmetry": "T2u", "relative_intensity": null, "raman_active": false, "kinetic_energy": "O 73%, Mg 27%"}, {"frequency_cm-1": 598, "symmetry": "Eg", "relative_intensity": null, "raman_active": true, "kinetic_energy": "O 73%, Mg 27%"}, {"frequency_cm-1": 598, "symmetry": "A1g", "relative_intensity": null, "raman_active": true, "kinetic_energy": "O 76%, Mg 24%"}, {"frequency_cm-1": 626, "symmetry": "T1u", "relative_intensity": 0, "raman_active": false, "kinetic_energy": "O 70%, Mg 30%"}, {"frequency_cm-1": 631, "symmetry": "A1g", "relative_intensity": null, "raman_active": true, "kinetic_energy": "O 71%, Mg 29%"}, {"frequency_cm-1": 631, "symmetry": "Eg", "relative_intensity": null, "raman_active": true, "kinetic_energy": "O 70%, Mg 30%"}]}, "structure": {"cell": {"a": 8.407}, "sites": [["Mg", "1a", 0, 0, 0], ["Mg", "3c", 0, 0.5, 0.5], ["Mg", "3d", 0.5, 0, 0], ["Mg", "12i", 0, 0.2501, 0.2501], ["Mg", "12j", 0.5, 0.2505, 0.2505], ["Ni", "1b", 0.5, 0.5, 0.5], ["O", "6e", 0.25, 0, 0], ["O", "6f", 0.2488, 0.5, 0.5], ["O", "8g", 0.2502, 0.2502, 0.2502], ["O", "12h", 0.2502, 0.5, 0]], "relaxed_in": "r²SCAN+U (U = 2.4 eV on Ni)", "starting_structure": "a guess, made by putting other elements into another crystal's structure, and relaxing or resizing it with learned potentials"}, "ground_state": {"method": "r²SCAN+U", "program": "dft", "energy_above_hull_meV_per_atom": 1, "magnetic_order": "ferromagnetic", "kind_of_order_is_decided_in_this_method": false}, "notes_on_the_results": {"notes": ["The field's k-mesh was a little too coarse. So HSE06's response is corrected by half of the change that PBEsol+U shows from that mesh to a converged one, since HSE06's electronic permittivity changed by about that share in our tests. Uncorrected, the mean electronic permittivity is 3.00. In our tests HSE06's electronic permittivity was 5% below the measured one in MnO, and 7 to 25% below PBEsol+U's in four oxides.", "By symmetry, the optical modes are 6A1g + 9Eg + 10T2g, seen in Raman spectra alone; 20T1u, seen in infrared spectra alone; and 3A2g + 3A2u + 3Eu + 9T1g + 12T2u, seen in neither.", "The Born charges, as means over directions and each element's atoms, are 1.99 for Mg, 1.80 for Ni and −1.98 for O. A flat surface's strongest phonon polariton, at which the permittivity is −1, lies at 654 cm⁻¹.", "The remaining notes are on the crystal's structure and ground state.", "The magnetic order is undecided, since the lowest states are too close to rank with confidence. The spins lie 8.4 Å or more apart and hardly couple, so they would be paramagnetic at all but the lowest temperatures."]}, "run_times": {"this_property": ["r²SCAN+U finite-difference Γ-point phonons with their ground state (64 atoms, 3×3×3 k-mesh, spin-polarised): 20 min on 16 vCPUs (AMD EPYC).", "r²SCAN+U single point with Berry-phase polarisation, 24 runs (64 atoms, 3×3×3 k-mesh, spin-polarised): 2.7 to 7.0 min each on 16 vCPUs (AMD EPYC), summing to 1.9 h.", "HSE06 single point (64 atoms, 4 k-points, spin-polarised): 32 s on 16 vCPUs (AMD EPYC).", "HSE06 DFPT permittivity and Born charges with their ground state (64 atoms, 4 k-points, spin-polarised): 9.8 min on 32 vCPUs (AMD EPYC).", "PBEsol+U single point (64 atoms, 3×3×3 k-mesh, spin-polarised): 28 s on 4 vCPUs (AMD EPYC).", "PBEsol+U single point (64 atoms, 5×5×5 k-mesh, spin-polarised): 21 s on 16 vCPUs (AMD EPYC).", "PBEsol+U single point with band energies, 2 runs (64 atoms, 5×5×5 k-mesh, spin-polarised): 55 s (bands at 21 k-points) and 72 s (bands at 26 k-points) on 16 vCPUs (AMD EPYC).", "PBEsol+U DFPT permittivity and Born charges with their ground state, 2 runs (64 atoms, spin-polarised): 1.9 min (4 k-points) and 6.4 min (3×3×3 k-mesh, 4×4×4 k-mesh for the field's response in a reduced basis) on 16 vCPUs (AMD EPYC).", "Together these used 43 vCPU-hours."]}}